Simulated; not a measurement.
{"subject": "ZnO with Y on 1.39% of the Zn sites (5.9×10²⁰ cm⁻³)", "series": ["Dopants on 1.39% of the Zn sites of ZnO (5.9×10²⁰ cm⁻³)", "Y on Zn in ZnO"], "host": {"name": "ZnO", "space_group": "P6_3mc", "conventional_vectors_ang": {"a": [3.235, 0.0, 0.0], "b": [-1.618, 2.802, 0.0], "c": [0.0, 0.0, 5.212]}, "about": "Its lattice was relaxed beforehand in our DFT code, with r²SCAN.", "conduction_edge_at": "Γ", "valence_edge_at": "Γ"}, "cell": {"about": "One neutral dopant in a periodic cell with the undoped lattice, so the dopants form an ordered array, all of them substitutional, with no pairs, clusters or compensating defects. It doesn't show whether so much can be dissolved, or how much of it would be active in a real sample. In particular, one neutral dopant can't form a negative DX centre by taking another's electron.", "formula": "Zn71O72Y", "nearest_dopants_apart_ang": 11.2, "vectors_ang": [[-9.706, -5.604, 0.0], [-9.706, 5.604, 0.0], [0.0, 0.0, -15.635]]}, "structure": {"method": "r²SCAN in VASP 6.6.1 (our patched build), on a k-mesh of 3×3×3, through Γ, with our own optimiser. PBEsol first relaxed 6 starts with no symmetry in a cell of 72 atoms: the dopant on its site, with its neighbours moved out or in, with a bond broken in either of two ways, and shaken. r²SCAN then relaxed the lowest few there, each with the symmetry that it nearly had, and the best once more with no symmetry and a bond stretched. The lowest, and up to three others that might be lower at this concentration, were then relaxed in this cell. A form with less symmetry is taken only if it's lower by about 0.03 eV. In r²SCAN, a dopant whose valence differs from the replaced atom's began with a moment, and unless one is given lost it, or was lower without it. A hybrid's own relaxation, which wasn't run, might trap a carrier that this leaves free.", "site": "Zn site, beside 4 O", "point_group": "3m", "keeps_the_site's_symmetry": true, "dopant's_move_ang": 0.11, "bonds_ang": ["O 2.128", "O 2.128", "O 2.128", "O 2.155"], "the_replaced_atom's_bonds_ang": ["O 1.971", "O 1.971", "O 1.971", "O 1.978"], "atoms_near_the_dopant_ang": ["Y 0.000 0.000 0.000", "O -1.774 -1.024 -0.578", "O 0.000 2.048 -0.578", "O 1.774 -1.024 -0.578", "O 0.000 0.000 2.155", "O 0.000 0.000 -2.968", "Zn -1.695 -0.978 -2.586", "Zn 0.000 1.957 -2.586", "Zn 1.695 -0.978 -2.586", "Zn -3.335 -0.013 0.115", "Zn 1.678 -2.882 0.115", "Zn -1.678 -2.882 0.115", "Zn 1.656 2.894 0.115", "Zn -1.656 2.894 0.115", "Zn 3.335 -0.013 0.115", "Zn -1.649 -0.952 2.783", "Zn 0.000 1.904 2.783", "Zn 1.649 -0.952 2.783", "O 0.000 -3.695 -0.516", "O 3.200 1.848 -0.516", "O -3.200 1.848 -0.516", "O -3.229 -0.004 2.084", "O 1.618 -2.794 2.084", "O -1.618 -2.794 2.084", "O 1.611 2.798 2.084", "O -1.611 2.798 2.084", "O 3.229 -0.004 2.084"]}, "lattice_strain": {"method": "r²SCAN in VASP 6.6.1 (our patched build): the doped cell's stress, less the undoped cell's and corrected for the plane waves' cutoff and the forces left on its atoms, over the host's stiffness. This is the strain that would free the cell, to first order, averaged over the dopant's orientations. It includes the free carriers' own effect. The bands below are at the undoped lattice, and the gap's further change is the undoped host's under this strain, in r²SCAN.", "known_error": "Against measured lattices, for 17 dopants in Si, Ge, diamond, GaAs, GaSb and two oxides, the median error in the strain over the dopants' density was 0.25 Å³, or 9%, with every sign right, which passed our check. In those oxides, Nb's in SrTiO₃ was 1% too large, and Sn's in In₂O₃ 37% too small. It has no layered host.", "mean_linear_strain_percent": 0.247, "by_axis_percent": {"across c": 0.31, "along c": 0.119}, "linear_strain_over_the_dopants'_density_ang3": 4.19, "gap's_further_change_eV": -0.009}, "bands": {"method": "Each method is a self-consistent run in VASP 6.6.1 (our patched build) on the structure above, with a Gaussian smearing of 0.08 eV and no spin–orbit coupling. Our own script unfolds its orbitals by projecting them on the host's Bloch states. A doped cell's band edge is where most of the weight of the host's edge state has gone, so the dopant's own states may lie in the gap beyond it. Where the dopant splits degenerate states, an edge or valley is the mean of those that fold onto one k-point of the cell. Changes are from the same cell with no dopant, and an edge's own shift is against the mean potential at the cores of the host's atoms beyond the dopant's neighbours. A share on an atom is that of the weight within all the atoms' spheres. Carriers count as free where over half of their orbital (or 35%, if that gives a whole number of them) lies on the host's few states nearest the edge, or nearly all on its nearest dozen, and the edge itself holds some. Two filled orbitals that share one such state evenly count as one. The plane waves reach 430 eV, with the PAW files O_GW, Y_sv and Zn_GW. The undoped host's Fermi surface for that many carriers comes from fine k-meshes of its primitive cell, in the same method, at 0 K, and gives the rigid bands' values. The unfolded band's shift and slope at one pair of k-points then give the values with the dopant, and those with the same carriers in a uniform background in its place. Those points lie away from the array's Bragg planes, on HSE06's surface for the nearest of 0.5, 1, 2 or 3 carriers in the cell. An ordered array also slows an orbital just by mixing in the host's states that it folds nearby, as a random alloy wouldn't. So the slope is divided by that which the same mixture of up to 14 of the nearest would have in the rigid bands. The Fermi level and the edges keep the array's repulsion between those states, except among nearly level ones, whose mean is taken. The optical mass is ne²/ε₀ωp², with ωp unscreened, so a measured plasma edge lies lower by about √ε∞. It has no enhancement by phonons. None of these functionals has the carriers' dynamical screening, which narrows a real doped crystal's gap, and only the hybrid has part of their exchange. The absorption edge is the lowest vertical transition that the carriers don't block, whether or not it's allowed, with no excitons or band tails. The band that holds no carriers is taken to shift as its edge does. The array folds host states near the conduction edge onto each other, and the dopant's self-consistent potential mixes them. The scattering potential is the root-mean-square matrix element between those that first become nearly level, about 0.54 eV from the edge and 0.40 Å⁻¹ apart, times the cell's volume. Where a second band is nearly level at the same wavevector, the mean includes the element with it too, which may be zero by symmetry. In the Born approximation the rate of scattering between them goes as its square. It isn't a mobility, and says nothing of scattering between other states. It's left out where the dopant mixes them strongly with further levels.", "known_error": "The masses missed our check against measured plasma energies: for 10 pairs of host and dopant, HSE06's median error was 32%, and the meta-GGAs' 19 to 34%. In HSE06, Mo in In₂O₃ got no mass, and counts as a miss. P in Ge was within 1%, Sn in In₂O₃ about 10% too light, C in GaAs 45% too heavy, and Nb in SrTiO₃ 65% too light. Two labs' masses for Al in ZnO themselves differ by a factor of 1.8. The rise of the absorption edge, or of the Fermi level over the valence edge, missed our check: for 10 donors in oxides and GaN, HSE06's was always above the measured one, by a median of 0.24 eV, or 82%, and the meta-GGAs' by 0.23 to 0.29 eV. It had the right order in 39 of the 41 pairs of one lab's samples that differ by over 0.05 eV. The gap's narrowing by carriers missed our check: for Si in β-Ga₂O₃ and Zn in GaAs, HSE06 gave only about 12% of that inferred from measurements, and the meta-GGAs about 5%. In our tests on F in ZnO and Al in Si, a cutoff of 620 eV with finer grids moved the meta-GGAs' change of gap, Fermi level and mass by at most 1%. For Al in 54 atoms of Si, a finer k-mesh moved HSE06's by 3%, 1% and under 1%. The array's shape matters. For 147 dopants in two shapes of cell, scaled to one concentration, r²SCAN's change of gap differed by a median of 0.012 eV (28% of it), and for one in ten by over 0.04 eV, or more than its own size. Between two shapes of cell, for 120 donors and acceptors in r²SCAN, the dopant's effect on the Fermi level differed by a median of 0.006 eV (2% of its depth), and for one in ten by over 0.04 eV (9%). Its effect on the mass differed by under 4% of the mass for nine in ten.", "r²SCAN, a meta-GGA": {"k_mesh": "3×3×3, through Γ", "spin": "It was run without spin.", "outcome": "Each dopant gives 1 free electron to the host's conduction band, or 5.9×10²⁰ cm⁻³.", "undoped_gap_eV": 1.232, "gap_change_eV": 0.023, "conduction_edge": {"shift_eV": 0.008, "weight_kept_percent": 98, "on_the_dopant_percent": 0.9}, "valence_edge": {"shift_eV": -0.015, "weight_kept_percent": 96, "on_the_dopant_percent": 0.0, "split_between": [{"shift_eV": -0.258, "weight_percent": 10}, {"shift_eV": 0.014, "weight_percent": 85}]}, "free_electrons": {"with_the_dopant": {"fermi_level_above_the_conduction_edge_eV": 0.857, "fermi_level_above_the_valence_edge_eV": 2.113, "absorption_edge's_rise_eV": 0.967, "optical_mass_in_electron_masses": 0.397, "unscreened_plasma_energy_eV": 1.43}, "undoped_in_a_uniform_background": {"gap_change_eV": -0.012, "fermi_level_above_the_conduction_edge_eV": 0.872, "absorption_edge's_rise_eV": 0.946, "optical_mass_in_electron_masses": 0.395, "unscreened_plasma_energy_eV": 1.43}, "undoped_with_rigid_bands": {"fermi_level_above_the_conduction_edge_eV": 0.869, "absorption_edge's_rise_eV": 0.955, "optical_mass_in_electron_masses": 0.395, "optical_mass_by_axis": {"across c": 0.401, "along c": 0.384}, "unscreened_plasma_energy_eV": 1.43, "states_at_the_fermi_level_per_eV_cm3": 1.4e+21}, "rigid_bands'_change_with_spin_orbit_coupling": {"fermi_level's_depth_eV": 0.0, "optical_mass_percent": 0}}, "band_at_the_fermi_surface": {"slope_over_the_undoped_band's": 1.0, "with_only_the_seven_nearest_put_down_to_the_array": 0.99, "with_the_array's_own_slowing": 0.99, "weight_kept_percent": 98, "on_the_dopant_percent": 0.7, "mostly_in_its_shell": "s", "on_the_replaced_atom_when_undoped_percent": 0.6}, "scattering_potential_for_electrons_eV_ang3": 31.0}, "TASK, a meta-GGA made for band gaps": {"k_mesh": "3×3×3, through Γ", "spin": "It was run without spin.", "outcome": "Each dopant gives 1 free electron to the host's conduction band, or 5.9×10²⁰ cm⁻³.", "undoped_gap_eV": 2.066, "gap_change_eV": 0.005, "conduction_edge": {"shift_eV": -0.007, "weight_kept_percent": 98, "on_the_dopant_percent": 0.8}, "valence_edge": {"shift_eV": -0.013, "weight_kept_percent": 96, "on_the_dopant_percent": 0.0, "split_between": [{"shift_eV": -0.265, "weight_percent": 10}, {"shift_eV": 0.019, "weight_percent": 85}]}, "free_electrons": {"with_the_dopant": {"fermi_level_above_the_conduction_edge_eV": 0.781, "fermi_level_above_the_valence_edge_eV": 2.852, "absorption_edge's_rise_eV": 0.875, "optical_mass_in_electron_masses": 0.399, "unscreened_plasma_energy_eV": 1.43}, "undoped_in_a_uniform_background": {"gap_change_eV": -0.029, "fermi_level_above_the_conduction_edge_eV": 0.793, "absorption_edge's_rise_eV": 0.852, "optical_mass_in_electron_masses": 0.397, "unscreened_plasma_energy_eV": 1.43}, "undoped_with_rigid_bands": {"fermi_level_above_the_conduction_edge_eV": 0.789, "absorption_edge's_rise_eV": 0.877, "optical_mass_in_electron_masses": 0.398, "optical_mass_by_axis": {"across c": 0.404, "along c": 0.386}, "unscreened_plasma_energy_eV": 1.43, "states_at_the_fermi_level_per_eV_cm3": 1.4e+21}}, "band_at_the_fermi_surface": {"slope_over_the_undoped_band's": 1.0, "with_only_the_seven_nearest_put_down_to_the_array": 0.99, "with_the_array's_own_slowing": 0.99, "weight_kept_percent": 98, "on_the_dopant_percent": 0.7, "mostly_in_its_shell": "s", "on_the_replaced_atom_when_undoped_percent": 0.7}, "scattering_potential_for_electrons_eV_ang3": 42.0}, "LAK, a meta-GGA made for gaps and bonding": {"k_mesh": "3×3×3, through Γ", "spin": "It was run without spin.", "outcome": "Each dopant gives 1 free electron to the host's conduction band, or 5.9×10²⁰ cm⁻³.", "undoped_gap_eV": 1.463, "gap_change_eV": 0.03, "conduction_edge": {"shift_eV": 0.015, "weight_kept_percent": 98, "on_the_dopant_percent": 1.0}, "valence_edge": {"shift_eV": -0.015, "weight_kept_percent": 96, "on_the_dopant_percent": 0.0, "split_between": [{"shift_eV": -0.259, "weight_percent": 11}, {"shift_eV": 0.015, "weight_percent": 85}]}, "free_electrons": {"with_the_dopant": {"fermi_level_above_the_conduction_edge_eV": 0.823, "fermi_level_above_the_valence_edge_eV": 2.316, "absorption_edge's_rise_eV": 0.939, "optical_mass_in_electron_masses": 0.4, "unscreened_plasma_energy_eV": 1.42}, "undoped_in_a_uniform_background": {"gap_change_eV": -0.004, "fermi_level_above_the_conduction_edge_eV": 0.836, "absorption_edge's_rise_eV": 0.918, "optical_mass_in_electron_masses": 0.398, "unscreened_plasma_energy_eV": 1.43}, "undoped_with_rigid_bands": {"fermi_level_above_the_conduction_edge_eV": 0.835, "absorption_edge's_rise_eV": 0.921, "optical_mass_in_electron_masses": 0.398, "optical_mass_by_axis": {"across c": 0.403, "along c": 0.388}, "unscreened_plasma_energy_eV": 1.43, "states_at_the_fermi_level_per_eV_cm3": 1.4e+21}}, "band_at_the_fermi_surface": {"slope_over_the_undoped_band's": 0.99, "with_only_the_seven_nearest_put_down_to_the_array": 0.99, "with_the_array's_own_slowing": 0.99, "weight_kept_percent": 98, "on_the_dopant_percent": 0.8, "mostly_in_its_shell": "s", "on_the_replaced_atom_when_undoped_percent": 0.7}, "scattering_potential_for_electrons_eV_ang3": 35.0}, "no_result": {"HSE06": "It wasn't run in this cell."}, "agreement": "The methods agree on the number of free carriers. At the undoped lattice the gap widens in r²SCAN and LAK, and changes by no more than 0.01 eV in TASK. Against the rigid bands', the optical mass changes by no more than 8% in r²SCAN, TASK and LAK."}, "run_times": ["PBEsol relaxation of a doped cell in VASP, 6 runs (72 atoms): 455 to 1,132 s each on 8 vCPUs (AMD EPYC).", "r²SCAN relaxation of a doped cell in VASP, 4 runs (72 to 144 atoms): 2,248 to 10,395 s each on 32 vCPUs (AMD EPYC, Intel Xeon).", "r²SCAN bands of the doped cell in VASP (144 atoms): 2,865 s on 32 vCPUs (Intel Xeon).", "r²SCAN bands of the undoped cell in VASP (144 atoms): 1,694 s on 32 vCPUs (AMD EPYC).", "r²SCAN bands of the undoped cell with carriers in a uniform background in VASP (144 atoms): 1,873 s on 32 vCPUs (Intel Xeon).", "TASK bands of the doped cell in VASP (144 atoms): 2,702 s on 32 vCPUs (Intel Xeon).", "TASK bands of the undoped cell in VASP (144 atoms): 2,910 s on 32 vCPUs (Intel Xeon).", "TASK bands of the undoped cell with carriers in a uniform background in VASP (144 atoms): 2,340 s on 32 vCPUs (AMD EPYC).", "LAK bands of the doped cell in VASP (144 atoms): 2,428 s on 32 vCPUs (Intel Xeon).", "LAK bands of the undoped cell in VASP (144 atoms): 3,335 s on 32 vCPUs (AMD EPYC).", "LAK bands of the undoped cell with carriers in a uniform background in VASP (144 atoms): 2,055 s on 32 vCPUs (AMD EPYC).", "r²SCAN stress of the doped cell in VASP (144 atoms): 4,340 s on 32 vCPUs (AMD EPYC).", "r²SCAN stress of the undoped cell in VASP (144 atoms): 1,878 s on 32 vCPUs (Intel Xeon)."]}